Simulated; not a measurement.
{"formula": "Rb2UNp2S6", "space_group": "C2/m", "property": "magnetic ordering temperature, exchange couplings and magnons", "method": {"name": "r²SCAN linear response, with a classical Monte Carlo", "program": "The DFT code and UppASD 6.0.2", "known_error": "Our tests had too few crystals with such spins to give its error."}, "notes": ["These values belong to the calculated collinear order, which may well not be the real one, and another order would have others.", "Because of the f moments of Np and U, none of the figures below is given as a value.", "The spins are turned slightly, with all the electrons free to relax, and the energy is mapped on E = −Σ J e·e over pairs of unit vectors, so a positive J favours parallel spins.", "The response is on a k-mesh of 100 points, with 122 empty bands and a smearing of 0.05 eV.", "The Curie–Weiss temperature is much rougher than an ordering temperature, and can have the wrong sign where couplings compete.", "The remaining notes are on the crystal's structure and ground state.", "A partly filled 5f shell has several states in r²SCAN, and a calculation can end in one that is up to 0.1 eV per atom above the lowest, with another gap and another ranking of the magnetic orders.", "The ground state's moments on uranium and neptunium are the spins alone, without the orbital moments that spin–orbit coupling brings. The real moments on uranium and neptunium, and their order, may be quite different, or they may vanish.", "r²SCAN puts the filled 5f levels of uranium and neptunium too high and the empty ones too low, so the real gap may be much wider than r²SCAN's.", "r²SCAN+rVV10 can choose the wrong magnetic order, or give one to a crystal that really has none."], "caution": "Some of these results are doubtful; see the notes after them.", "structure": {"cell": {"a": 7.115, "b": 12.337, "c": 8.063, "beta": 107.23}, "sites": [["Rb", "4g", 0, 0.1687, 0], ["U", "2c", 0, 0, 0.5], ["Np", "4h", 0, 0.3331, 0.5], ["S", "4i", 0.2567, 0, 0.311], ["S", "8j", 0.2255, 0.1643, 0.6901]], "relaxed_in": "r²SCAN+rVV10", "starting_structure": "a calculated one from the Alexandria database"}, "values": {"curie_temperature_K": null}, "ground_state": {"method": "r²SCAN+rVV10", "program": "dft", "energy_above_hull_meV_per_atom": 25, "magnetic_order": "ferrimagnetic", "kind_of_order_is_decided_in_this_method": false}, "notes_on_the_results": {"notes": ["In this calculation it is an insulator, with a gap of 0.57 eV. That is judged on a k-mesh, between whose points so narrow a gap may close. Its spins are U 2.06 and Np 3.91 μB, with what they induce around them. Spin–orbit coupling is left out, and the functional describes the f moments of Np and U badly, so what follows may be far from the truth.", "The chief couplings in meV, each with the first atom's number of such neighbours and how their spins lie: U–Np +10.4 (5 at 4.11 Å, 60% opposed), +5.1 (1 at 4.11 Å, parallel), +0.8 (4 at 8.22 Å, half opposed), +0.1 (2 at 8.22 Å, half opposed); Np–Np +4.7 (3 at 4.11 Å, opposed), −0.7 to +0.1 (6 at 7.12 Å, parallel); U–U +0.02 (2 at 8.06 Å, parallel).", "All of one atom's couplings add up to: U −3.46, Np −17.4 meV. In such a sum each counts as positive where it favours this order. The model fades them out between 7 and 14 Å, and each sum is of the faded ones, though the chief couplings are given whole. Pairs that the crystal's symmetry relates have different couplings in this order, which no Heisenberg model on a rigid lattice would give. The couplings are therefore averaged, and then add up to: U −2.06, Np −16.7 meV. In the model, parallel spins lie 30 meV per spin below this order, with the structure held.", "Cooled in UppASD, the model ends in another collinear order, 30 meV per spin below this order. In that state the U–Np pairs at 4.11 Å that are opposed in this order have a mean cosine of +1.00, and the Np–Np pairs at 4.11 Å that are opposed in this order have a mean cosine of +1.00. That is for the averaged couplings. With those that were calculated, a small turn lowers this order's energy markedly, so a canted state or another order may lie lower.", "In a classical Monte Carlo (UppASD) the cooled state orders at 93 K, against 190 K in mean field. That state isn't the collinear order that was calculated. Couplings from small turns may not hold so far from the calculated order, so they suggest only that turning some spins would lower it. In one direction its order has next to no stiffness, since its layers or chains are hardly coupled or since couplings cancel, and a lone layer or chain of such spins never quite orders. So the Monte Carlo's figure is only an estimate: the temperature at which the order spreads across the finite sample that was simulated, or across one of its layers. Whether and where the real crystal orders would depend on its anisotropy and on quantum fluctuations, which are left out. The Curie–Weiss temperature is +153 K for these classical spins. In a ferrimagnet the Curie–Weiss temperature describes only the susceptibility far above the transition, and says little about the transition itself.", "With the same couplings, quantum spins that all had one S would have mean-field and Curie–Weiss temperatures (S + 1)/S times as large as these classical ones. But the model's moments differ in size, and if the real spins do too, no such factor holds.", "The remaining notes are on the crystal's structure and ground state.", "The magnetic order is undecided, since most of the net moment is that of U spins, alone or in chains or layers, on which the other spins' couplings largely cancel, and no order was obtained that differs only in that these alternate."]}, "run_times": {"this_property": ["r²SCAN single point (11 atoms, 48 k-points, spin-polarised, light settings): 4.0 min on 4 vCPUs (Intel Xeon).", "r²SCAN single point with exchange couplings (11 atoms, 100 k-points, spin-polarised): 8.8 min on 32 vCPUs (Intel Xeon).", "UppASD, classical Heisenberg Monte Carlo temperature scan with the model's ground state (3 spins and 135 couplings per cell, supercells of some thousands of spins): 49 s on 16 vCPUs (AMD EPYC).", "Together these used 5.2 vCPU-hours."]}}